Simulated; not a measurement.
{"formula": "MnI2", "space_group": "P-3m1", "property": "each d shell's own U and V, and the gap and moments with them", "method": {"name": "linear response for U and V in r²SCAN, starting from the crystal as relaxed in r²SCAN+U+rVV10 (U = 1.7 eV on Mn)", "program": "dft", "settings": {"element": "Mn"}, "run_in": "r²SCAN+U+V", "as_run": ["The DFT code calculated U and V by linear response in r²SCAN, from small finite shifts of the levels, in the ground state's magnetic order and with no atom moved, and repeated that until they were self-consistent."], "by_quantity": ["band gap, spin moment of Mn: r²SCAN with its own U and V"], "in_general": "U, the repulsion within a d shell, and V, that with the ligands' p shells, come from their occupations' response to shifted levels, self-consistently in r²SCAN, on the ground state's structure and magnetic order. A U belongs to its functional and orbitals, here the 2+ ions'. Gaps missed measured ones by 0.4 eV on average in chlorides, bromides and chalcogenides, and 1 in oxides. MnF₂'s is over 3 eV too narrow. The DFT code calculates the states, their responses and each U and V. Our own scripts take means, gaps and orbitals' shares from its outputs, and the middle of any V that it gives only as a range.", "caveats": ["U and V are calculated, but the orbitals on which they act were chosen here partly for giving gaps nearer to some measured ones, perhaps including this crystal's."]}, "notes": ["The DFT code calculated U and V by linear response in r²SCAN, from small finite shifts of the levels, in the ground state's magnetic order and with no atom moved, and repeated that until they were self-consistent."], "structure": {"cell": {"a": 4.144, "c": 6.843}, "sites": [["Mn", "1a", 0, 0, 0], ["I", "2d", "1/3", "2/3", 0.2438]], "relaxed_in": "r²SCAN+U+rVV10 (U = 1.7 eV on Mn)", "starting_structure": "a calculated one from the Materials Project"}, "values": {"mean_U_by_linear_response_in_r²SCAN_in_eV": 3.67, "mean_V_to_the_ligands_by_linear_response_in_r²SCAN_in_eV": -0.21, "band_gap_by_r²SCAN+U+V_in_eV": 3.4, "band_gap_by_r²SCAN+U_with_its_own_U_and_no_V_in_eV": 3.41, "largest_moment_of_an_atom_by_r²SCAN+U+V_in_μB": 4.7}, "notes_on_the_results": {"notes": ["U: Mn 3.67 eV. V: Mn–I −0.21 eV at 2.92 Å. Where the d atoms and their ligands form no network in three dimensions, as here, the response fixes U − V much better than either, and V can come out near zero or under it.", "Even in the doubled cell that was used, the shifted atom repeats every 8.3 Å, so U and V may not have fully converged.", "Raising the d levels of one Mn atom drives electrons out of its shell at 0.0545 per eV with the potential held, and at 0.0439 once the other electrons have responded. U is roughly the difference of those two rates' reciprocals.", "Occupations of the natural d orbitals, out of 1: Mn, 5.16 electrons, majority 1.00 × 5 and minority 0.07 × 2, 0.01 × 3.", "Band gap: U and V give 3.40 eV, the same U alone gives 3.41 eV, and plain r²SCAN gives 2.13 eV.", "Moments within atomic spheres, with U and V, with the same U alone and with neither, in turn: Mn 4.70, 4.69 and 4.57 μB.", "Within 0.3 eV of the k-mesh's band edges, the valence band is 92% I p and 8% Mn d, and the conduction band 32% Mn d, 12% I p and 55% other orbitals. Here d is counted on the 2+ ions' orbitals, and the other orbitals are all the rest, such as s bands and the other cations' empty shells."]}, "run_times": {"this_calculation": ["r²SCAN+U+V self-consistent Hubbard parameters by finite-difference linear response in the cell and a supercell, with ground states and bands (48 atoms, 4 k-points, spin-polarised): 11 min on 32 vCPUs (AMD EPYC)."]}}